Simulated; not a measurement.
{"formula": "Ca0.5Sr0.5Rh2Ge2", "space_group": "I4/mmm", "property": "random alloy", "of": {"alloy": "Ca1-xSrxRh2Ge2", "x": 0.5}, "method": {"name": "r²SCAN on a special quasirandom cell of 80 atoms, at 0 K and without the entropy of mixing", "program": "The DFT code, and icet 4.0 for the arrangement", "known_error": "We have no test on such alloys, and in our tests on eight alloys of two metals, the mixing energy missed the measured or fitted one by 17 meV per atom on average, and by 48 in Cu–Au."}, "notes": ["Neither end member was found to have moments, and the cell was calculated without spin.", "The distances are means over each shared site's 16 nearest atoms.", "The formation energy is relative to fcc Ca, fcc Sr (ferromagnetic in r²SCAN, unlike the real metal; the moments lower that metal by about 8 meV per Sr atom), fcc Rh and diamond Ge."], "values": {"mixing_energy_meV_per_atom": 4.4, "interaction_parameter_eV_per_shared_site": 0.087, "formation_energy_eV_per_atom": -0.854, "density_g_per_cm3": 7.47, "volume_Å3_per_atom": 18.44, "volume_above_vegards_law_percent": -0.2, "mean_nearest_neighbour_distances_Å": {"Ca–Rh": 3.36, "Ca–Ge": 3.24, "Sr–Rh": 3.38, "Sr–Ge": 3.27}}, "structure": {"cell": {"a": 4.17, "c": 10.601}, "sites": [[{"Ca": 0.5, "Sr": 0.5}, "2a", 0, 0, 0], ["Rh", "4d", 0, 0.5, 0.25], ["Ge", "4e", 0, 0, 0.3703]], "relaxed_in": "r²SCAN", "starting_structure": "one between the relaxed CaRh2Ge2 and SrRh2Ge2, both begun in the structure of CaRh2Ge2, which is a calculated one from the Materials Project"}, "ground_state": {"method": "r²SCAN", "program": "dft", "energy_above_hull_meV_per_atom": 4}, "notes_on_the_results": {"notes": ["The mixing energy takes the end members on the cell's own k-points, and would be 4.5 meV per atom with them on their usual meshes. In our tests on small cells of metals, the k-points left errors of up to 4 meV per atom in the mixing energy.", "The structure is the supercell's average, in CaRh2Ge2's symmetry, and the atoms lie up to 0.03 Å from its sites. A learned potential took the relaxation's first steps, and DFT finished it."]}, "run_times": {"this_property": ["r²SCAN single point, 5 runs (5 atoms): from 8 s (128 k-points, spin-polarised) to 12 s (972 k-points) on 4 vCPUs (AMD EPYC), summing to 48 s.", "r²SCAN relaxation, 2 runs (5 atoms): 14 s (512 k-points, 6 steps) and 14 s (972 k-points, 5 steps) on 4 vCPUs (AMD EPYC).", "r²SCAN single point with band energies (5 atoms, 512 k-points, bands at 210 k-points): 17 s on 4 vCPUs (AMD EPYC).", "The learned potential PET-MAD, first guess at the structure, which DFT may not use (5 atoms): 19 s on 4 vCPUs (AMD EPYC).", "r²SCAN single point, 7 runs (5 atoms): from 6 s (400 k-points, light settings) to 23 s (1,152 k-points) on 4 vCPUs (AMD EPYC), summing to 88 s.", "r²SCAN single point (80 atoms, 72 k-points): 6.0 min on 16 vCPUs (AMD EPYC).", "r²SCAN relaxation (5 atoms, 400 k-points, 6 steps): 12 s on 4 vCPUs (AMD EPYC).", "r²SCAN relaxation (80 atoms, 36 k-points, 5 steps): 6.0 min on 16 vCPUs (AMD EPYC).", "r²SCAN single point with band energies (5 atoms, 512 k-points, bands at 187 k-points): 14 s on 4 vCPUs (AMD EPYC).", "The learned potential PET-MAD, relaxations of the shaken end members, with the choice of their supercell (80 atoms): 47 s on 4 vCPUs (AMD EPYC).", "icet and the learned potential PET-MAD, search for a special quasirandom structure, and its relaxation to start DFT from (80 atoms): 38 s on 4 vCPUs (AMD EPYC).", "Together these used 3.6 vCPU-hours.", "Its runs, timed or not, include those on its pure end members."]}}